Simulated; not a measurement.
{"film": "amorphous In–Zn oxide (In:Zn = 1:3)", "defect": "one added H", "method": "Plane-wave PAW DFT in VASP 6.6.1, with the potentials In_d, Ga_d_GW, Zn, O and H, at 450 eV, in a periodic amorphous cell of about 72 metal atoms, made self-consistent at the one k-point (¼, ¼, ¼). Each run begins with a rough one in PBEsol, which in a charged cell gives a BRMIX warning, as it starts from neutral atoms. Every run is a single point at a structure that r²SCAN relaxed in our DFT code, in a cell that a learned potential had quenched. A defect's structure is a minimum from a search about one site. It needn't be the lowest there, nor its charge the stable one. The cell has one defect for about 100 O, and a uniform background cancels any charge. Its O are matched to the perfect film's by the least movement, which also names any vacant site, and a distance from the defect is from the nearest of that site and its H. r²SCAN and LAK are meta-GGAs, and HSE06 is a screened hybrid. A quadrupole coupling, as NMR sees it, is C_Q = eQV_zz/h, where V_zz is the largest principal value in size of the electric field gradient at the nucleus, with the atoms at rest and no spin. η is that tensor's asymmetry, from 0 to 1, and near 1 the sign of C_Q means little. Q is 2.85783 for ²H, −25.58 for ¹⁷O, 772 for ¹¹⁵In, 107 for ⁷¹Ga and 122 for ⁶⁷Zn, in mb (Pyykkö, Mol. Phys. 116, 1328, 2018), the last good to 8%. The cores are frozen, so their polarisation is left out. The atoms described are any H, any hydroxyl's O, the nearest metal to any H on metal and, where electrons are trapped, the nearby metal or pair of metals whose spheres gain most s electrons in r²SCAN. Beside an H, those must also match the metals that hold the electrons in our DFT code. If that leaves no O or no metal, the most changed one is added, which is that within 4 Å whose 1s level the defect moves most, up or down. In, Ga and Zn count as bonded to O within 2.65, 2.35 and 2.5 Å, and to H within 2.45, 2.2 and 2.25, and H to O within 1.3.", "film's_making": "The film is modelled by 7 cubic, periodic and stoichiometric cells of 153 atoms, with no surface and no hydrogen of their own. A learned potential cooled each from a melt, at 30 K/ps from 1,900 to 700 K, at no pressure. Most compositions were cooled more slowly, but those like this one then tend to crystallise. 3 more of this film's cells were dropped for beginning to crystallise. r²SCAN relaxed the cells to zero pressure, though a cube keeps a shear stress of about 1 GPa, and aged them: it put a vacancy (neutral, and +2) or a proton at each O, or a hydride beside each metal atom, relaxed, undid that and relaxed again, and kept any form that was over 0.04 eV lower with no O–O or metal–metal bond. A wider search can still find lower ones. A sputtered or ALD film isn't made so, and its structure may differ.", "known_errors": "Against PySCF's r²SCAN with all electrons in 11 small molecules, the gradients at In, Ga and Zn were on average 10 to 12% too small with the usual potentials, and 2 to 4% with semicore ones, which free the next s and p shells. With either they were about 4% too small at O, and 3% too large at H. In four cells of amorphous InGaZnO₄, semicore potentials raised In's by 10%, Ga's by 9% and Zn's by 4%. No value here is corrected for that. In five defects' cells with the usual potentials, a cutoff of 600 eV or four k-points moved an element's in r²SCAN by under 1% on average. No larger cell was tried, and no second code has repeated a film.", "lab_check": "Against seven measured couplings of Zn, Ga and O in crystalline oxides and hydroxides, r²SCAN's median miss was 20%, which misses our bar of 15%, LAK's 20% and HSE06's 18%. r²SCAN's were 20 to 26% too small at three Ga, 43% at the one Zn, and up to 17% too large at three O. With semicore potentials, which we tried afterwards, its median miss was 18%. We found none at In or H, or in a film.", "series": "Quadrupole couplings: added H atoms in amorphous In–Zn oxide (In:Zn = 1:3)", "cell": {"name": "cell 6, site 104", "atoms_with_no_defect": "In18 Zn54 O81", "side_Å": 12.46, "film's_density_g/cm³": 6.03}, "charge": "+1", "hydrogen_is": "a hydroxyl", "atoms_within_4_Å_of_the_defect_or_described_below,_by_their_numbers_in_this_cell,_xyz_in_Å": "H 153: 0.00 0.00 0.00; O 98: 0.76 0.26 0.59; O 100: -0.90 -0.77 -1.16; Zn 18: 0.36 -2.21 -0.70; Zn 71: 1.19 -0.97 2.03; In 17: 0.66 2.26 1.09; O 94: 2.00 -1.31 -1.44; In 5: 2.00 0.75 -1.98; Zn 56: -2.75 -0.43 -0.87; O 99: -1.12 2.77 -0.21; O 102: 1.49 -2.51 0.88; O 142: 1.52 2.53 -0.96; Zn 53: -0.63 -0.45 -3.08; O 104: -0.57 -1.47 2.91; O 126: -0.94 1.68 2.72; O 113: 0.30 1.30 -3.26; Zn 44: -2.14 -1.98 1.98; Zn 64: 3.17 -1.78 0.08; O 91: -3.57 0.67 0.60; In 0: -0.20 3.09 -2.19; Zn 55: -2.98 2.34 -0.46; Zn 49: -0.56 0.18 3.85", "about_this_form": ["A wider search in r²SCAN has since found a lower form at this site and charge.", "The film doesn't go back once this defect is undone, so its changes include a lasting rearrangement."], "nuclei": [{"nucleus": "²H of atom 153", "is": "a hydroxyl's H", "neighbours_(and_how_many_O_each_metal_has)": "nearest O at 0.999 and 1.66 Å; its O has Zn at 1.94 Å (4 O), In at 2.06 Å (6 O)", "C_Q_MHz": {"r²SCAN": 0.193, "LAK": 0.191, "HSE06": 0.193}, "η": {"r²SCAN": 0.09, "LAK": 0.09, "HSE06": 0.09}}, {"nucleus": "¹⁷O of atom 98", "is": "a hydroxyl's O", "neighbours_(and_how_many_O_each_metal_has)": "Zn at 1.94 Å (4 O), In at 2.06 Å (6 O); H at 0.999 Å", "from_the_defect_Å": 1.0, "in_the_perfect_film": "Zn at 1.93 Å (4 O), Zn at 1.93 Å (4 O), In at 2.02 Å (4 O)", "moved_from_there_Å": 0.32, "in_the_perfect_film_in_r²SCAN": {"C_Q_MHz": 2.31, "η": 0.86}, "C_Q_MHz": {"r²SCAN": -5.11, "LAK": -5.36, "HSE06": -5.13}, "η": {"r²SCAN": 0.85, "LAK": 0.72, "HSE06": 0.89}}, {"nucleus": "⁶⁷Zn of atom 44", "is": "the most changed metal within 4 Å", "neighbours": "O at 1.87, 1.89 and 1.90 Å; nearest metal Zn at 2.72 Å", "from_the_defect_Å": 3.52, "in_the_perfect_film": "O at 1.95, 1.96, 1.97 and 2.05 Å; nearest metal Zn at 2.95 Å", "moved_from_there_Å": 0.5, "in_the_perfect_film_in_r²SCAN": {"C_Q_MHz": 18.3, "η": 0.54}, "C_Q_MHz": {"r²SCAN": 54.7, "LAK": 55.7, "HSE06": 55.6}, "η": {"r²SCAN": 0.21, "LAK": 0.21, "HSE06": 0.24}}], "other_atoms_within_4_Å": {"columns": "the atom (and its neighbours), its distance from the defect in Å, C_Q in MHz in the perfect film in r²SCAN, the same here in r²SCAN, LAK and HSE06, and η here in r²SCAN", "rows": ["O 100 (Zn3, was Zn4) 1.66 2.30 3.72 3.53 3.88 0.09", "Zn 18 (4 O) 2.35 24.1 25.5 26.0 25.7 0.42", "Zn 71 (4 O) 2.54 13.2 -19.0 -19.2 -19.7 0.53", "In 17 (6 O, was 4 O) 2.59 290 -240 -236 -250 0.85", "O 94 (InZn3) 2.79 2.08 2.26 2.22 2.31 0.53", "In 5 (5 O) 2.91 228 245 241 257 0.59", "Zn 56 (4 O) 2.91 15.2 -17.5 -17.9 -18.4 0.98", "O 99 (In2Zn2, was InZn3) 2.99 -2.36 -1.65 -1.53 -1.67 0.04", "O 102 (Zn4) 3.05 1.09 1.64 1.50 1.68 0.65", "O 142 (In3Zn) 3.10 3.64 2.35 2.24 2.43 0.78", "Zn 53 (4 O) 3.18 -9.0 -9.9 -10.0 -10.3 0.66", "O 104 (Zn4) 3.31 -2.72 -2.92 -2.78 -3.06 0.73", "O 126 (In2Zn2, was InZn2) 3.33 2.87 3.12 2.94 3.28 0.26", "O 113 (In3Zn) 3.52 2.92 2.30 2.10 2.50 0.68", "Zn 64 (4 O) 3.64 16.9 16.9 17.1 17.2 0.73", "O 91 (InZn3) 3.68 -2.93 3.52 3.33 3.63 0.81", "In 0 (5 O, was 6 O) 3.79 231 275 273 293 0.69", "Zn 55 (4 O) 3.82 22.1 20.0 20.4 20.3 0.38", "Zn 49 (3 O) 3.89 55.0 54.7 55.6 55.1 0.13"]}, "run_times": ["r²SCAN ground state, with core levels and field gradients, in VASP, 2 runs (153 to 154 atoms): 411 to 536 s each on 16 vCPUs (Intel Xeon).", "LAK ground state, with core levels and field gradients, in VASP (154 atoms): 496 s on 16 vCPUs (Intel Xeon).", "HSE06 ground state, with core levels and field gradients, in VASP (154 atoms): 1,838 s on 16 vCPUs (Intel Xeon)."]}